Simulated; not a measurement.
{"material": "amorphous SiO₂/largely crystalline HfO₂ with an oxide layer of 50% Ba and 50% Te", "family": "dipole layers between amorphous silica and largely crystalline hafnia", "design": {"dopant": "Te", "codopant": "Ba", "share": 50}, "added_cations_1e14_per_cm2": {"Ba": 3.63, "Te": 3.63}, "method": "Learned potentials made this structure. NEP89 quenched the two films, and PET-MAD relaxed them, and then, with every mass set to 25 u, melted the middle of the stack at 5000 K, held it at 3200 K for 4.5 ps, cooled it to 1400 K in 9 ps and then to 100 K, and relaxed it. r²SCAN at 500 eV (PAW, Γ point, dipole correction) then relaxed it for up to 12 steps, towards 0.12 eV/Å. Atoms tagged 0 stayed where the potentials put them, and those tagged 2 moved as one body. The undoped stacks' and crystalline oxides' values were calculated beforehand in the DFT code, with the same PAW files. A threshold shift is the vacuum step of a blank, which is the same stack with a layer of HfO₂, less this stack's.", "check_against_measurements": "This method missed its check: for six elements, differences between mean shifts were 0.32 V off, where 0.25 was allowed and predicting no change gives 0.44. That supports a large change's direction, and not its size. The other quantities are unchecked. No measured shift was compared for Ba. No measured shift was compared for Te.", "limits": "There is no silicon channel, gate metal or fixed charge, and the layer was put at the interface by hand. The potentials have no explicit long-range electrostatics. PET-MAD's energies favour large dipoles more than r²SCAN's do, so it probably exaggerates differences between layers. The slab's free faces can set its gap. The melt's height is fixed by an assumed volume for each oxide, which the added thickness mostly repeats.", "note": "This is one small glass. Its step scatters from glass to glass by 0.6 to 1.2 V, depending on the layer, so only the mean of many is a prediction. A state's shares are as the DFT code divides it among the atoms, and another division would give other shares.", "zero_of_the_shifts": "The blank only adds HfO₂ to HfO₂, which should shift nothing, yet its vacuum step lies 0.26 ± 0.05 V from that of the stack with no layer, for an unknown cause. So the zero of these shifts is unsure by about that much, and those from the blank were mostly more negative than the measured ones.", "threshold_shift_of_all_cells_V": {"mean": -1.042, "standard_error": 0.08, "cells": 127, "mean_from_the_stack_with_no_layer": -0.766}, "r2SCAN": {"vacuum_step_hafnia_less_silica_eV": 0.344, "slab_gap_eV": 3.544, "highest_filled_state_shares": {"Si": 0.0, "O": 0.95, "Hf": 0.05, "Ba": 0.0, "Te": 0.0}, "lowest_empty_state_shares": {"Si": 0.01, "O": 0.47, "Hf": 0.03, "Ba": 0.01, "Te": 0.47}, "threshold_shift_V": -1.74, "largest_force_left_eV_per_angstrom": 0.096, "dopants": {"Ba": {"effective_coordination_number": 5.87, "oxygen_bond_angstrom": 2.717, "share_of_its_oxygens_on_Si": 0.48, "share_of_its_oxygens_on_Hf": 0.36}, "Te": {"effective_coordination_number": 3.11, "oxygen_bond_angstrom": 1.901, "share_of_its_oxygens_on_Si": 0.17, "share_of_its_oxygens_on_Hf": 0.5}}, "Si_O_Si_bridges": 46, "oxygens_on_one_Si": 5, "O_O_bonds": 0}, "structure_from_the_learned_potentials": {"cell_angstrom": [10.5, 10.5, 30.0], "elements": "Si O O Si O O O O O O O O O O Si O O O O Si O Si O Si O O O Si O O Si O Si Si O O O O O Si O O Si Si Si Si Si O O O O O O Si Si O O O Si Si Si Si O O O O O O Si Si O O O O Hf O O Hf Hf O O Hf O O O O O Hf Hf O O Hf Hf O O Hf O O O O O Hf O O O Hf Hf Hf O O Hf O O O Hf O O O O O O O O Hf O Hf Hf Hf Hf O O O O O O O O Hf Hf Hf Hf O O O Ba O O Ba Te O O Te O Te O Ba O O O Ba Te O O O", "tags": "10011111001101001000000010101101100110010001010000011001001111001111100122122122222111111222112121112121222112121222112211221121211122121222111111111111111111111111", "positions_angstrom": [[5.618, 5.288, 10.03], [6.033, 1.217, 6.41], [3.886, 8.082, 8.726], [3.297, 4.392, 12.06], [0.068, 1.28, 11.637], [0.433, 6.663, 11.84], [0.218, 0.535, 9.202], [6.926, 4.417, 10.548], [4.447, 2.524, 8.137], [1.002, 2.716, 5.374], [3.748, 3.107, 12.844], [8.127, 2.204, 11.647], [8.086, 0.843, 8.096], [1.573, 7.808, 9.92], [3.244, 1.565, 8.666], [6.092, 9.52, 7.942], [1.719, 4.308, 11.547], [9.304, 9.105, 8.145], [6.905, 5.936, 6.139], [1.547, 9.244, 5.977], [5.449, 5.414, 8.389], [9.769, 4.477, 8.606], [0.288, 3.91, 7.506], [2.596, 6.413, 6.1], [6.007, 10.163, 13.926], [10.462, 9.365, 5.698], [8.474, 10.447, 10.408], [6.982, 0.121, 7.112], [3.824, 7.601, 14.838], [4.265, 4.771, 10.732], [2.14, 1.703, 5.988], [9.41, 4.53, 11.694], [3.364, 7.331, 13.314], [4.805, 9.402, 8.913], [7.857, 9.764, 6.044], [8.968, 3.327, 9.398], [2.061, 8.175, 12.894], [8.753, 5.523, 7.916], [1.642, 5.239, 5.502], [1.174, 0.71, 10.547], [5.622, 3.816, 6.238], [9.032, 7.354, 6.081], [8.516, 5.862, 6.352], [7.359, 9.453, 13.588], [4.952, 2.414, 6.586], [8.987, 0.784, 11.739], [9.152, 8.893, 6.51], [4.192, 6.049, 6.081], [2.104, 0.169, 5.436], [2.278, 7.878, 5.395], [9.487, 4.816, 5.491], [2.443, 1.715, 10.092], [10.213, 9.016, 11.555], [5.515, 5.344, 6.753], [2.284, 7.912, 8.478], [5.413, 9.398, 10.423], [2.138, 6.531, 7.655], [2.01, 1.713, 7.624], [9.203, 0.055, 8.97], [1.165, 8.37, 11.485], [0.4, 5.184, 11.271], [8.316, 3.6, 10.882], [3.814, 0.082, 8.504], [1.738, 9.137, 7.581], [0.137, 5.34, 9.65], [8.5, 0.042, 13.077], [6.025, 6.818, 10.526], [1.994, 9.956, 11.146], [5.741, 8.153, 11.428], [0.465, 4.179, 5.916], [3.65, 2.209, 5.639], [4.509, 8.005, 12.39], [7.273, 10.091, 24.56], [2.025, 3.08, 24.578], [7.533, 8.38, 20.446], [2.025, 10.085, 24.565], [4.468, 6.577, 24.626], [2.21, 8.279, 20.471], [5.898, 3.08, 23.086], [9.712, 3.084, 24.624], [7.272, 3.088, 24.554], [0.652, 10.086, 23.094], [9.714, 6.588, 24.617], [0.922, 10.09, 20.884], [6.228, 4.848, 18.972], [8.914, 4.653, 18.843], [8.681, 3.095, 20.88], [4.888, 3.137, 19.264], [7.574, 4.84, 20.491], [2.025, 6.588, 24.576], [4.469, 3.075, 24.621], [0.654, 3.087, 23.103], [2.274, 4.854, 20.489], [6.197, 1.37, 18.888], [10.038, 4.835, 22.808], [4.942, 10.175, 19.088], [2.061, 8.333, 22.614], [8.678, 6.572, 20.55], [8.674, 10.128, 20.687], [3.69, 4.824, 18.982], [7.309, 8.335, 22.609], [10.063, 6.64, 19.039], [10.036, 8.336, 22.802], [0.886, 6.561, 20.88], [2.064, 4.838, 22.621], [8.567, 8.336, 24.191], [3.317, 1.328, 24.199], [7.543, 1.332, 20.468], [3.45, 6.593, 20.794], [7.311, 4.843, 22.605], [2.352, 1.317, 20.471], [4.468, 10.078, 24.624], [7.866, 5.626, 15.19], [9.714, 10.086, 24.617], [8.564, 1.335, 24.188], [7.308, 1.336, 22.602], [0.869, 8.293, 18.979], [6.186, 6.548, 20.963], [10.037, 1.339, 22.804], [4.781, 1.329, 22.802], [3.447, 10.031, 20.463], [6.14, 3.084, 20.904], [4.786, 4.832, 22.811], [3.317, 8.327, 24.2], [0.914, 4.738, 18.959], [4.899, 6.522, 19.35], [8.564, 4.835, 24.191], [10.143, 3.081, 19.487], [5.899, 10.081, 23.091], [10.081, 2.289, 16.126], [3.698, 1.46, 18.803], [3.496, 8.053, 18.798], [2.061, 1.34, 22.614], [4.785, 8.329, 22.808], [6.146, 10.156, 20.885], [7.274, 6.587, 24.57], [8.955, 1.454, 18.924], [0.655, 6.586, 23.099], [5.904, 6.582, 23.096], [3.32, 4.829, 24.204], [10.122, 10.09, 19.162], [6.035, 8.345, 19.071], [4.68, 6.669, 17.094], [3.436, 3.071, 20.731], [2.216, 2.681, 16.861], [4.995, 3.602, 16.871], [2.726, 5.004, 15.902], [3.75, 0.578, 13.251], [10.413, 0.537, 15.477], [10.44, 10.124, 17.116], [0.985, 1.491, 19.009], [9.182, 6.909, 15.135], [4.421, 9.665, 17.015], [3.333, 8.168, 16.782], [8.063, 8.523, 14.788], [8.82, 7.458, 10.366], [0.937, 3.108, 21.026], [3.347, 5.753, 12.998], [9.723, 6.738, 16.935], [7.806, 3.558, 16.768], [4.54, 5.131, 15.78], [1.768, 0.702, 15.184], [7.116, 8.408, 12.259], [8.89, 8.418, 18.914]]}, "structure_after_r2SCAN": {"cell_angstrom": [10.5, 10.5, 30.0], "elements": "Si O O Si O O O O O O O O O O Si O O O O Si O Si O Si O O O Si O O Si O Si Si O O O O O Si O O Si Si Si Si Si O O O O O O Si Si O O O Si Si Si Si O O O O O O Si Si O O O O Hf O O Hf Hf O O Hf O O O O O Hf Hf O O Hf Hf O O Hf O O O O O Hf O O O Hf Hf Hf O O Hf O O O Hf O O O O O O O O Hf O Hf Hf Hf Hf O O O O O O O O Hf Hf Hf Hf O O O Ba O O Ba Te O O Te O Te O Ba O O O Ba Te O O O", "tags": "10011111001101001000000010101101100110010001010000011001001111001111100122122122222111111222112121112121222112121222112211221121211122121222111111111111111111111111", "positions_angstrom": [[5.59, 5.322, 10.032], [6.033, 1.217, 6.41], [3.886, 8.082, 8.726], [3.271, 4.484, 12.06], [0.015, 1.313, 11.6], [0.357, 6.711, 11.8], [0.189, 0.58, 9.172], [6.912, 4.467, 10.538], [4.447, 2.524, 8.137], [1.002, 2.716, 5.374], [3.735, 3.236, 12.891], [8.074, 2.243, 11.643], [8.086, 0.843, 8.096], [1.569, 7.809, 9.907], [3.244, 1.565, 8.666], [6.092, 9.52, 7.942], [1.695, 4.362, 11.552], [9.304, 9.105, 8.145], [6.905, 5.936, 6.139], [1.547, 9.244, 5.977], [5.449, 5.414, 8.389], [9.769, 4.477, 8.606], [0.288, 3.91, 7.506], [2.596, 6.413, 6.1], [5.93, 10.308, 13.818], [10.462, 9.365, 5.698], [8.415, 10.496, 10.38], [6.982, 0.121, 7.112], [3.791, 7.858, 14.691], [4.238, 4.801, 10.716], [2.14, 1.703, 5.988], [9.386, 4.553, 11.686], [3.27, 7.467, 13.227], [4.805, 9.402, 8.913], [7.857, 9.764, 6.044], [8.954, 3.339, 9.399], [1.919, 8.252, 12.869], [8.753, 5.523, 7.916], [1.642, 5.239, 5.502], [1.137, 0.747, 10.519], [5.622, 3.816, 6.238], [9.032, 7.354, 6.081], [8.516, 5.862, 6.352], [7.256, 9.527, 13.554], [4.952, 2.414, 6.586], [8.933, 0.819, 11.707], [9.152, 8.893, 6.51], [4.192, 6.049, 6.081], [2.104, 0.169, 5.436], [2.278, 7.878, 5.395], [9.487, 4.816, 5.491], [2.427, 1.738, 10.083], [10.143, 9.053, 11.423], [5.515, 5.344, 6.753], [2.284, 7.912, 8.478], [5.456, 9.452, 10.387], [2.138, 6.531, 7.655], [2.01, 1.713, 7.624], [9.19, 0.053, 8.97], [1.102, 8.416, 11.427], [0.371, 5.22, 11.268], [8.289, 3.634, 10.875], [3.814, 0.082, 8.504], [1.738, 9.137, 7.581], [0.129, 5.346, 9.642], [8.439, 0.053, 13.019], [5.975, 6.854, 10.52], [1.936, 9.981, 11.102], [5.678, 8.204, 11.405], [0.465, 4.179, 5.916], [3.65, 2.209, 5.639], [4.343, 8.133, 12.219], [6.991, 10.381, 24.33], [1.743, 3.37, 24.347], [7.264, 8.659, 20.218], [1.743, 10.375, 24.335], [4.186, 6.867, 24.396], [1.937, 8.576, 20.255], [5.616, 3.37, 22.856], [9.43, 3.374, 24.393], [6.99, 3.378, 24.323], [0.37, 10.376, 22.863], [9.432, 6.877, 24.387], [0.645, 10.374, 20.654], [5.938, 5.128, 18.759], [8.628, 4.926, 18.622], [8.404, 3.372, 20.666], [4.597, 3.419, 19.054], [7.296, 5.121, 20.264], [1.743, 6.877, 24.346], [4.187, 3.365, 24.391], [0.372, 3.376, 22.872], [1.993, 5.142, 20.267], [5.922, 1.664, 18.641], [9.756, 5.125, 22.578], [4.663, 10.462, 18.878], [1.779, 8.623, 22.384], [8.403, 6.849, 20.337], [8.395, 10.42, 20.445], [3.4, 5.114, 18.764], [7.027, 8.624, 22.378], [9.802, 6.907, 18.854], [9.754, 8.626, 22.572], [0.605, 6.839, 20.642], [1.782, 5.128, 22.39], [8.285, 8.625, 23.96], [3.035, 1.618, 23.969], [7.258, 1.619, 20.241], [3.168, 6.892, 20.567], [7.029, 5.133, 22.374], [2.068, 1.6, 20.248], [4.186, 10.368, 24.394], [7.588, 5.75, 15.208], [9.432, 10.375, 24.386], [8.282, 1.625, 23.958], [7.026, 1.626, 22.372], [0.614, 8.577, 18.755], [5.921, 6.837, 20.736], [9.755, 1.628, 22.574], [4.499, 1.618, 22.572], [3.172, 10.313, 20.246], [5.865, 3.363, 20.674], [4.504, 5.121, 22.581], [3.035, 8.617, 23.969], [0.646, 5.001, 18.724], [4.633, 6.803, 19.149], [8.282, 5.125, 23.961], [9.855, 3.364, 19.277], [5.617, 10.371, 22.861], [9.873, 2.567, 15.914], [3.413, 1.733, 18.589], [3.254, 8.378, 18.574], [1.779, 1.63, 22.384], [4.503, 8.619, 22.578], [5.863, 10.462, 20.644], [6.992, 6.876, 24.34], [8.656, 1.754, 18.676], [0.373, 6.876, 22.869], [5.622, 6.871, 22.866], [3.038, 5.118, 23.974], [9.852, 10.362, 18.945], [5.769, 8.634, 18.857], [4.468, 6.934, 16.943], [3.152, 3.356, 20.507], [1.906, 3.14, 16.734], [4.708, 3.832, 16.713], [2.588, 5.359, 15.657], [3.641, 0.696, 13.359], [10.288, 0.832, 15.305], [10.202, 10.4, 16.906], [0.694, 1.772, 18.797], [8.942, 6.97, 15.01], [4.191, 9.928, 16.751], [3.128, 8.419, 16.59], [7.901, 8.634, 14.786], [8.742, 7.433, 10.366], [0.66, 3.402, 20.796], [3.307, 5.889, 12.919], [9.587, 6.984, 16.742], [7.484, 3.519, 16.645], [4.404, 5.394, 15.645], [1.645, 1.024, 15.122], [7.026, 8.419, 12.279], [8.629, 8.682, 18.693]]}, "run_times": ["melt and quench of 2 cells with the learned potential PET-MAD, 64 runs (164 atoms): 2,436 to 5,922 s each on 4 vCPUs (AMD EPYC, Intel Xeon).", "r²SCAN relaxation, 127 runs (164 atoms): 134 to 1,048 s each on 16 vCPUs (AMD EPYC, Intel Xeon).", "HSE06 single point, 4 runs (164 atoms): 400 to 877 s each on 16 vCPUs (AMD EPYC, Intel Xeon)."]}